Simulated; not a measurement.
{"formula": "Sr11Al4Sn3", "space_group": "Fm-3m", "property": "magnetic moments under pressure", "method": {"name": "r²SCAN, from cells of slightly less and more volume with the shape and atoms relaxed, at 0 K", "program": "dft", "known_error": "In our tests of r²SCAN on three strongly magnetic metals, the net moment's fall with pressure was within 12% of the measured one in two of them, but three times too small in YFe₂, and in 29 crystals whose d ln m/d ln V was 1 or more, another meta-GGA found no magnetic order in half, and typically differed by a factor of two in the rest."}, "notes": ["The values leave out spin–orbit coupling.", "The remaining notes are on the crystal's structure and ground state.", "r²SCAN can give a metal moments that are too large, or that the real one lacks, and can choose the wrong order."], "caution": "Some of these results are doubtful; see the notes after them.", "structure": {"cell": {"a": 17.402}, "sites": [["Sr", "4a", 0, 0, 0], ["Sr", "4b", 0.5, 0.5, 0.5], ["Sr", "32f", 0.3711, 0.3711, 0.3711], ["Sr", "48h", 0, 0.1661, 0.1661], ["Al", "32f", 0.1949, 0.1949, 0.1949], ["Sn", "24e", 0.2834, 0, 0]], "relaxed_in": "r²SCAN", "starting_structure": "a calculated one from the Materials Project"}, "values": {"log_moment_slope_with_log_volume": 0.24, "hydrostatic_bulk_modulus_GPa": 29.3}, "ground_state": {"method": "r²SCAN", "program": "dft", "energy_above_hull_meV_per_atom": 11, "magnetic_order": "ferromagnetic", "kind_of_order_is_decided_in_this_method": false}, "notes_on_the_results": {"notes": ["With 2% less and more volume (steps of 0.02 in ln V), and the shape and atoms relaxed, in the same magnetic order, the pressure changes by +0.61 and −0.56 GPa, which is a bulk modulus of 29.3 GPa.", "The integral of the spin density's size, which is 0.07 μB per atom, changes by −0.47% when squeezed and by +0.48% when stretched, so d ln m/d ln V is 0.24. The net moment changes by +0.001 and −0.002 μB per formula unit.", "Its elastic constants didn't settle whether the structure is mechanically stable, and these results are for it with its symmetry kept.", "The remaining notes are on the crystal's structure and ground state.", "The magnetic order is undecided, since the lowest states are too close to rank with confidence.", "A distortion to a lower symmetry strains the crystal by up to 0.3% and shifts atoms by up to 0.05 Å, which is averaged out in the structure that is given."]}, "run_times": {"this_property": ["r²SCAN relaxation in a fixed cell, 5 runs (72 atoms, 32 k-points, spin-polarised): from 2.5 min (1 step) to 5.8 min (4 steps) on 16 vCPUs (AMD EPYC), summing to 22 min."]}}